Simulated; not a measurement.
{"material": "amorphous Fe₃₆Co₃₂Ta₂₀W₁₂", "nominal_atomic_percent": {"Co": 32.0, "Fe": 36.0, "Ta": 20.0, "W": 12.0}, "how_its_cells_were_made": "The learned potential PET-OMat-S 1.0 cooled 4 melts of about 100 atoms (starting temperature 2000 to 2300 K) at 16 to 18 K/ps, with its pressure corrected to DFT's, to 45% of their starting temperature, and then to 300 K in a few ps. VASP, in r²SCAN at one k-point, with collinear spin from a ferromagnetic start, then relaxed each glass's atoms and volume at 0 K. So fast a quench leaves more disorder than a real glass has, and the composition may really crystallise or unmix.", "cell": "Number 1 of 4. One cell's values scatter about the glass's.", "atoms_in_the_cell": {"Co": 32, "Fe": 36, "Ta": 20, "W": 12}, "structure": {"method": "A learned potential's quench, relaxed in r²SCAN by VASP.", "cubic_cell_side_angstrom": 10.962, "positions_angstrom": {"Co": [[5.1, 0.6, 5.42], [2.11, 3.68, 10.42], [3.07, 3.83, 3.0], [8.0, 5.34, 10.27], [2.77, 6.33, 2.13], [3.99, 7.06, 10.86], [3.03, 3.49, 7.28], [9.28, 4.3, 1.69], [3.38, 5.34, 5.74], [5.65, 5.5, 9.84], [8.87, 6.75, 0.96], [6.51, 10.64, 8.53], [4.82, 5.31, 3.22], [5.33, 0.8, 1.21], [5.96, 2.98, 10.93], [10.47, 5.15, 10.7], [4.91, 0.98, 9.87], [4.32, 3.46, 9.34], [8.57, 8.96, 0.59], [3.01, 10.94, 0.35], [5.29, 3.06, 2.39], [0.1, 8.73, 8.25], [9.5, 10.13, 9.71], [1.07, 10.46, 9.78], [4.27, 7.48, 6.68], [8.84, 5.39, 5.66], [5.82, 9.07, 4.32], [6.87, 3.69, 8.86], [0.98, 3.91, 8.62], [6.53, 7.38, 0.23], [8.59, 0.08, 1.82], [10.59, 6.87, 4.66]], "Fe": [[9.6, 8.56, 2.9], [3.62, 2.3, 0.66], [10.64, 0.06, 7.78], [6.56, 9.76, 1.75], [8.69, 9.14, 7.64], [8.5, 3.12, 10.48], [0.09, 8.05, 10.68], [9.94, 2.03, 1.33], [1.89, 10.81, 2.67], [5.14, 4.85, 7.42], [10.45, 4.39, 3.85], [8.14, 10.13, 3.94], [4.18, 10.06, 2.57], [9.88, 7.0, 7.01], [5.14, 7.69, 8.91], [7.3, 8.75, 9.53], [3.64, 7.35, 4.39], [10.49, 10.76, 3.44], [6.27, 8.5, 7.01], [9.21, 7.22, 9.44], [7.16, 3.91, 6.56], [2.06, 3.31, 5.02], [9.45, 3.12, 5.71], [8.73, 6.09, 3.35], [1.85, 10.27, 7.31], [1.24, 0.34, 5.16], [9.65, 0.74, 5.6], [7.5, 2.41, 1.64], [1.72, 5.73, 4.07], [1.77, 6.15, 10.91], [1.34, 1.52, 0.88], [8.95, 1.8, 3.55], [7.34, 1.83, 5.49], [3.07, 1.31, 6.34], [7.35, 7.79, 2.67], [4.28, 10.24, 7.87]], "Ta": [[7.49, 3.84, 3.9], [7.32, 6.39, 7.81], [6.05, 6.21, 5.09], [1.07, 3.99, 1.6], [6.68, 5.17, 1.53], [5.47, 1.88, 7.6], [4.85, 3.27, 5.07], [10.69, 1.93, 9.8], [9.48, 4.34, 8.21], [7.47, 0.64, 10.58], [10.94, 10.32, 1.0], [3.38, 9.81, 5.19], [0.53, 2.23, 6.92], [4.9, 7.62, 2.19], [10.43, 9.28, 5.6], [2.56, 8.48, 9.19], [1.73, 7.51, 6.34], [8.49, 1.6, 7.89], [2.59, 1.42, 9.05], [0.14, 6.64, 2.04]], "W": [[3.12, 5.76, 8.53], [3.45, 1.44, 3.48], [8.15, 7.86, 5.24], [0.61, 2.05, 3.55], [0.63, 5.01, 6.31], [6.34, 0.97, 3.42], [1.46, 8.56, 3.53], [7.13, 10.55, 6.18], [0.6, 6.34, 8.73], [4.02, 4.78, 0.68], [2.28, 8.6, 1.01], [4.96, 9.53, 10.78]]}}, "density": {"method": "The volume that VASP's r²SCAN gave after the learned potential's quench.", "known_error": "Against 31 measured amorphous metals it was 3% high on average, and its root-mean-square error in a change was 9%.", "g_per_cm3": 12.3}}